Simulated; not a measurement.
{"formula": "CaMnNiAs2", "space_group": "I-4m2", "property": "magnetic ground state among collinear orders", "method": {"name": "r²SCAN", "program": "dft", "known_error": "On metals of V to Ni other than oxides and halides in our tests, it told rightly whether a magnet has a net moment or is an antiferromagnet in 82 of 96, made strong magnets' net moments 14% too large on average, and gave moments to 13 of 22 that have no magnetic order. Its competing phases and elements may have used any of our builds. Put on one zero, their energies agreed within 0.13 meV per atom in nine of ten, but about one magnetic run in fifty ended in another state."}, "notes": ["The moments are spins alone, and a site's is that within a sphere whose radius is about 0.4 of its atom's shortest bond.", "The polarisation is averaged over about 0.1 eV.", "Moments that are too large can reverse the polarisation's sign, as they do in iron.", "In our tests r²SCAN made most magnetic metals' net moments too large, a few by over half. A weak moment can be several times too large, and even a large one may not be real."], "caution": "Some of these results are doubtful; see the notes after them.", "structure": {"cell": {"a": 3.98, "c": 11.41}, "sites": [["Ca", "2a", 0, 0, 0], ["Mn", "2c", 0, 0.5, 0.25], ["Ni", "2d", 0, 0.5, 0.75], ["As", "4e", 0, 0, 0.3711]], "relaxed_in": "r²SCAN", "starting_structure": "a calculated one from the Alexandria database"}, "values": {"magnetic_order": "ferromagnetic", "kind_of_order_is_decided_in_this_method": false, "net_moment_μB_per_formula_unit": 3.55, "magnetisation_T": 0.46, "site_moments_μB": {"Mn": 3.53, "Ni": -0.03, "As": -0.08}, "spin_polarisation_at_fermi_level_percent": 18, "list_of_orders": [{"order": "parallel spins", "energy_meV_per_magnetic_atom": 0}, {"order": "spins opposed in none of the Mn–Mn pairs at 3.99 Å and half at 6.32 Å", "energy_meV_per_magnetic_atom": 4.4}, {"order": "spins opposed in none of the Mn–Mn pairs at 3.99 Å and all at 6.32 Å", "energy_meV_per_magnetic_atom": 37}, {"order": "spins opposed in half of the Mn–Mn pairs at 3.99 Å and half at 6.32 Å", "energy_meV_per_magnetic_atom": 59}, {"order": "spins opposed in all of the Mn–Mn pairs at 3.99 Å and half at 6.32 Å", "energy_meV_per_magnetic_atom": 80}]}, "ground_state": {"method": "r²SCAN", "program": "dft", "energy_above_hull_meV_per_atom": 100}, "notes_on_the_results": {"notes": ["By their coarse meshes of k-points, the list's energies can be several meV off.", "The magnetic order is undecided, since the lowest states are too close to rank with confidence. One of them has opposed spins and no net moment, and the values are for another.", "This is the lowest state found from five collinear starts. The list's distances and energies, per Mn, are from rougher runs with fewer k-points, on the structure relaxed from parallel spins. With the two compared states relaxed and with the full k-points, the best other state lies 2.4 meV per Mn higher. The best other state turns over less often than the simplest orders do, as with two layers up and two down, or unevenly, as with one spin in four. Against parallel spins, the lowest of the simplest lies at +31 meV per Mn with the full k-points."]}}